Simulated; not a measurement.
{"formula": "C22H28K2O14", "space_group": "P-1", "property": "spin–orbit splittings at the band edges", "method": {"name": "r²SCAN with spin–orbit coupling", "program": "dft", "known_error": "In our tests on 11 semiconductors with no atom heavier than tellurium, r²SCAN's split-off energies were typically 5% under the measured ones (in Carrier and Wei, arXiv:cond-mat/0403409), while its gaps are usually too narrow, and its spin splittings have had only one test against measurement (Sakano et al., arXiv:1205.3005)."}, "notes": ["The bands, and so the gap, were made self-consistent with spin–orbit coupling, with no atom moved.", "The crystal has an inversion, which with time reversal keeps every level twofold, so no band's spins are split.", "Coordinates of k are in the reciprocal axes of the conventional cell.", "The remaining notes are on the crystal's structure and ground state.", "The gap in r²SCAN+rVV10 is typically 20 to 30% too narrow, by our tests."], "structure": {"cell": {"a": 5.901, "b": 8.394, "c": 13.225, "alpha": 105.56, "beta": 98.17, "gamma": 93.51}, "sites": [["K", "2i", 0.2108, 0.0545, 0.4113], ["H", "2i", 0.0295, 0.3341, 0.1693], ["H", "2i", 0.0686, 0.4504, 0.3843], ["H", "2i", 0.2018, 0.2623, 0.6386], ["H", "2i", 0.2364, 0.4525, 0.5493], ["H", "2i", 0.2167, 0.1894, 0.0652], ["H", "2i", 0.2858, 0.8386, 0.2036], ["H", "2i", 0.2943, 0.1065, 0.6702], ["H", "2i", 0.3017, 0.3792, 0.3526], ["H", "2i", 0.308, 0.6706, 0.464], ["H", "2i", 0.3544, 0.5547, 0.2174], ["H", "2i", 0.326, 0.5528, 0.6681], ["H", "2i", 0.3432, 0.8154, 0.5692], ["H", "2i", 0.3577, 0.6114, 0.9037], ["H", "2i", 0.4256, 0.3321, 0.9215], ["C", "2i", -0.0023, 0.5447, 0.8419], ["C", "2i", 0.074, 0.2288, 0.8593], ["C", "2i", 0.1465, 0.7388, 0.1795], ["C", "2i", 0.1192, 0.0566, 0.8551], ["C", "2i", 0.1845, 0.5811, 0.1874], ["C", "2i", 0.216, 0.5141, 0.8826], ["C", "2i", 0.2541, 0.3571, 0.8924], ["C", "2i", 0.3238, 0.031, 0.9275], ["C", "2i", 0.3419, 0.1069, 0.0362], ["C", "2i", 0.4851, 0.9237, 0.8904], ["C", "2i", 0.484, 0.8457, 0.7737], ["O", "2i", -0.0075, 0.9366, 0.7959], ["O", "2i", 0.1839, 0.1409, 0.6208], ["O", "2i", 0.2036, 0.4701, 0.6219], ["O", "2i", 0.2238, 0.4293, 0.4126], ["O", "2i", 0.332, 0.791, 0.4921], ["O", "2i", 0.4329, 0.9309, 0.7105], ["O", "2i", 0.4597, 0.3006, 0.2518]], "relaxed_in": "r²SCAN+rVV10", "starting_structure": "a measured one from the Crystallography Open Database"}, "values": {"r²SCAN_gap_without_the_coupling_eV": 2.97, "r²SCAN_gap_with_the_coupling_eV": 2.97, "valence_top_at": "zone-boundary point k = (0, 0, 0.5)", "conduction_bottom_at": "zone-boundary point k = (0.5, 0.5, −0.5)", "valence_spin_splitting_meV": 0, "valence_spin_splitting_coefficient_α_eV_Å": 0, "conduction_spin_splitting_meV": 0, "conduction_spin_splitting_coefficient_α_eV_Å": 0}, "ground_state": {"method": "r²SCAN+rVV10", "program": "dft", "energy_above_hull_meV_per_atom": 125, "magnetic_order": "none"}, "notes_on_the_results": {"notes": ["Without the coupling, neither edge is a threefold level that lies clear of the other bands, so no split-off energy is given.", "The remaining notes are on the crystal's structure and ground state.", "Its volume ends 6% smaller than in the measured structure from which it began. The calculation leaves out thermal and zero-point expansion."]}, "run_times": {"this_property": ["r²SCAN single point, 2 runs (66 atoms): 13 s (24 k-points) and 24 s (80 k-points) on 16 vCPUs (AMD EPYC).", "r²SCAN single point with band energies, 3 runs (66 atoms, 24 k-points): from 24 s (bands at 45 k-points) to 38 s (bands at 110 k-points) on 16 vCPUs (AMD EPYC), summing to 86 s.", "r²SCAN+SOC single point with band energies (66 atoms, 24 k-points, with a search for the band edges over many further k-points): 76 s on 16 vCPUs (AMD EPYC).", "Together these used 53 vCPU-minutes."]}}